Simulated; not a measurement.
{"material": "amorphous Ga₀.₈La₀.₂O₀.₉₁N₀.₃₉ on GaN", "family": "amorphous insulators on GaN and silicon carbide", "design": {"channel": "GaN", "host": "Ga", "guest": "La", "share": 0.2, "nitrogen": 0.3}, "what": "one cell of amorphous Ga₀.₈La₀.₂O₀.₉₁N₀.₃₉", "formula": "Ga40La10N20O45", "method": "Quenched from the melt with the learned potential PET-MAD, which also gave the vibrations, and relaxed with its cell in r²SCAN (our DFT code). The gap with vibrations is from one snapshot, so its difference from the gap at rest is noisy. A gap is at Γ. It passes over one filled level for every 20 anions, and up to as many empty ones that are spread over fewer than ten atoms. The optical permittivity is from r²SCAN in VASP.", "check_against_measurements": {"summary": "Barriers for holes were compared with 18 photoemission values from three groups, mostly of simple oxides on GaN. A change of insulator within one group's values was 0.63 eV off, against 1.03 eV for predicting no change, but among the metal oxides alone it was hardly better than predicting no change. Barriers for electrons failed the same check (1.6 eV off, no better than no change), and oxynitrides, the interface's own dipole and the other properties are unchecked.", "properties": {"barrier for holes": {"bar": "missed, with an error in a change of 0.63 eV, where 0.5 was allowed and predicting no change gives 1.03", "least_change_taken_as_resolved": "0.65 eV"}}, "failed": {"barrier for electrons": "an error in a change of 1.63 eV, against a bar of 0.50 and 1.60 for predicting no change"}}, "known_limit": "Against 12 measured cases on GaN and SiC, ten of this method's conduction edges were within about 0.8 eV, as often high as low. MgO's was about 3 eV too low, and that of an oxide of Al and Ti 1.5 eV too high. So a change in the barrier for electrons between insulators was no better than predicting none.", "caveats": ["By our own rule, a cell is partly crystallised if its cations' strongest Bragg peak is over half a perfect crystal's. Glassy ones have 0.15 to 0.4 of it, and some lie between.", "The hybrid's gaps of these glasses can miss those of real films by about 2 eV either way. Silica's is 9.9 eV against a measured 8.9 (Afanas'ev and Stesmans, 2000), and MgO's barriers on GaN are 2.3 eV for holes and 0.1 for electrons, against a measured 1.2 and 2.8 (Supardan and colleagues, 2019)."], "quench_ps": 14.7, "partly_crystallised": false, "density_g_cm3": 5.402, "optical_permittivity_zz": 4.26, "gap_ev": {"r2scan": 2.335, "hse06": 3.232, "dielectric_dependent_pbe0": 3.831, "dielectric_dependent_pbe0_with_vibrations": 3.682}, "cations": {"Ga": {"anions_around": 4.1, "median_bond_angstrom": 1.904}, "La": {"anions_around": 7.3, "median_bond_angstrom": 2.571}}, "largest_force_left_ev_angstrom": 0.072, "structure_from_learned_potential": {"lattice_angstrom": [[11.68, 0.0, 0.0], [0.0, 11.68, 0.0], [0.0, 0.0, 11.68]], "sites_fractional": [["N", 0.6484, 0.0498, 0.807], ["Ga", 0.1629, 0.2842, 0.1768], ["Ga", 0.8438, 0.7305, 0.6838], ["O", 0.397, 0.6222, 0.8604], ["La", 0.3038, 0.7968, 0.5625], ["N", 0.4939, 0.2093, 0.6072], ["La", 0.9775, 0.254, 0.626], ["Ga", 0.0881, 0.8696, 0.806], ["O", 0.4799, 0.5184, 0.458], ["N", 0.6464, 0.5813, 0.2637], ["N", 0.806, 0.9311, 0.52], ["O", 0.3358, 0.2618, 0.1678], ["O", 0.1091, 0.4194, 0.5114], ["O", 0.9484, 0.449, 0.9695], ["N", 0.1869, 0.5221, 0.0118], ["Ga", 0.6196, 0.4852, 0.3895], ["La", 0.6076, 0.6243, 0.8344], ["O", 0.6633, 0.9767, 0.0824], ["O", 0.313, 0.8807, 0.0523], ["Ga", 0.6639, 0.2241, 0.2565], ["Ga", 0.0974, 0.3986, 0.9431], ["Ga", 0.8869, 0.8173, 0.4378], ["Ga", 0.8239, 0.0759, 0.4366], ["La", 0.1453, 0.0678, 0.3968], ["Ga", 0.2238, 0.5242, 0.1791], ["O", 0.0311, 0.8286, 0.3452], ["Ga", 0.9367, 0.7891, 0.2127], ["Ga", 0.0901, 0.659, 0.0366], ["Ga", 0.3132, 0.7727, 0.1631], ["La", 0.8066, 0.5196, 0.1293], ["N", 0.9359, 0.676, 0.101], ["O", 0.3027, 0.2364, 0.4143], ["O", 0.7234, 0.2014, 0.9618], ["O", 0.5465, 0.2766, 0.8366], ["N", 0.7689, 0.1014, 0.2869], ["Ga", 0.6592, 0.8655, 0.5588], ["O", 0.8959, 0.1009, 0.7467], ["O", 0.8947, 0.4551, 0.3073], ["O", 0.5496, 0.8365, 0.906], ["Ga", 0.1618, 0.7314, 0.3357], ["N", 0.177, 0.6818, 0.1836], ["Ga", 0.5278, 0.0663, 0.6947], ["N", 0.4408, 0.4068, 0.9914], ["O", 0.1863, 0.6473, 0.4633], ["Ga", 0.6089, 0.2142, 0.4913], ["N", 0.6713, 0.3319, 0.3907], ["N", 0.1551, 0.4115, 0.2686], ["O", 0.6016, 0.468, 0.7036], ["Ga", 0.8287, 0.3528, 0.4163], ["Ga", 0.3444, 0.1572, 0.5505], ["Ga", 0.4959, 0.3504, 0.7005], ["Ga", 0.8449, 0.4324, 0.856], ["N", 0.5815, 0.7741, 0.4485], ["O", 0.9172, 0.9194, 0.1131], ["O", 0.6921, 0.5584, 0.5199], ["Ga", 0.4145, 0.2583, 0.9265], ["O", 0.769, 0.823, 0.9351], ["Ga", 0.7879, 0.9775, 0.1907], ["Ga", 0.034, 0.3993, 0.3675], ["O", 0.5585, 0.9866, 0.5598], ["O", 0.9196, 0.705, 0.5448], ["La", 0.2515, 0.0745, 0.0551], ["La", 0.3535, 0.8295, 0.8677], ["N", 0.6064, 0.3214, 0.1428], ["O", 0.3089, 0.8089, 0.3243], ["Ga", 0.2358, 0.3091, 0.733], ["Ga", 0.3837, 0.1769, 0.291], ["O", 0.6435, 0.6588, 0.0402], ["O", 0.2127, 0.6574, 0.6994], ["O", 0.0995, 0.3808, 0.781], ["O", 0.7137, 0.4641, 0.944], ["O", 0.5568, 0.7982, 0.1969], ["Ga", 0.3461, 0.5347, 0.978], ["O", 0.287, 0.2109, 0.8527], ["Ga", 0.9149, 0.8043, 0.9883], ["O", 0.1723, 0.9945, 0.879], ["Ga", 0.6314, 0.821, 0.0462], ["O", 0.7558, 0.1753, 0.5395], ["O", 0.1896, 0.9003, 0.6873], ["Ga", 0.6103, 0.0845, 0.9697], ["O", 0.9798, 0.0631, 0.5174], ["O", 0.3774, 0.4899, 0.2344], ["O", 0.1326, 0.2697, 0.0254], ["La", 0.4783, 0.9415, 0.356], ["N", 0.4492, 0.6888, 0.6531], ["Ga", 0.3495, 0.5749, 0.7114], ["O", 0.3406, 0.0354, 0.2451], ["N", 0.8093, 0.3263, 0.745], ["Ga", 0.5352, 0.6322, 0.1593], ["N", 0.2064, 0.1742, 0.6382], ["Ga", 0.4525, 0.3756, 0.1496], ["O", 0.46, 0.1219, 0.001], ["O", 0.3241, 0.0087, 0.4866], ["O", 0.4003, 0.6581, 0.0838], ["O", 0.5326, 0.1542, 0.3474], ["O", 0.131, 0.138, 0.2226], ["Ga", 0.5513, 0.6406, 0.5414], ["Ga", 0.7527, 0.4608, 0.6412], ["Ga", 0.6271, 0.3353, 0.978], ["Ga", 0.7632, 0.179, 0.801], ["O", 0.963, 0.2603, 0.4095], ["Ga", 0.2415, 0.0576, 0.7486], ["N", 0.8006, 0.8222, 0.2945], ["N", 0.6943, 0.7848, 0.6986], ["La", 0.3001, 0.447, 0.4368], ["O", 0.3939, 0.9985, 0.7517], ["O", 0.9448, 0.858, 0.7279], ["La", 0.0565, 0.5691, 0.6223], ["Ga", 0.6818, 0.8916, 0.8175], ["Ga", 0.9015, 0.9858, 0.6414], ["O", 0.8361, 0.5743, 0.7444], ["N", 0.3468, 0.4158, 0.6808], ["Ga", 0.6657, 0.7357, 0.3174], ["N", 0.0562, 0.7664, 0.9202], ["O", 0.879, 0.4238, 0.5506]]}, "structure_after_r2scan": {"lattice_angstrom": [[11.559, 0.006, -0.197], [0.006, 11.655, 0.109], [-0.197, 0.109, 11.819]], "sites_fractional": [["N", 0.6494, 0.0496, 0.8086], ["Ga", 0.163, 0.2872, 0.1723], ["Ga", 0.8459, 0.7276, 0.6873], ["O", 0.3977, 0.6222, 0.8564], ["La", 0.2982, 0.8003, 0.5678], ["N", 0.4935, 0.2083, 0.6056], ["La", 0.9762, 0.2493, 0.6296], ["Ga", 0.0855, 0.8743, 0.8132], ["O", 0.482, 0.5158, 0.4533], ["N", 0.6497, 0.583, 0.2636], ["N", 0.8008, 0.9279, 0.5212], ["O", 0.337, 0.2641, 0.1681], ["O", 0.111, 0.4178, 0.5066], ["O", 0.9517, 0.4515, 0.9687], ["N", 0.1886, 0.5253, 0.0111], ["Ga", 0.6234, 0.4871, 0.3879], ["La", 0.6077, 0.6241, 0.8312], ["O", 0.6645, 0.975, 0.0808], ["O", 0.3096, 0.884, 0.052], ["Ga", 0.6635, 0.2247, 0.2587], ["Ga", 0.1001, 0.4027, 0.9393], ["Ga", 0.8863, 0.8179, 0.441], ["Ga", 0.8181, 0.0722, 0.4388], ["La", 0.1302, 0.0785, 0.3968], ["Ga", 0.23, 0.5234, 0.1762], ["O", 0.0342, 0.8249, 0.3504], ["Ga", 0.9366, 0.7877, 0.2181], ["Ga", 0.0884, 0.6592, 0.0412], ["Ga", 0.3147, 0.7739, 0.1618], ["La", 0.8041, 0.5205, 0.1285], ["N", 0.9353, 0.678, 0.1055], ["O", 0.3002, 0.2368, 0.4126], ["O", 0.7263, 0.2002, 0.9621], ["O", 0.5456, 0.2783, 0.8362], ["N", 0.769, 0.1006, 0.2879], ["Ga", 0.6555, 0.8603, 0.5615], ["O", 0.8944, 0.097, 0.7471], ["O", 0.8935, 0.4524, 0.3074], ["O", 0.5494, 0.836, 0.9025], ["Ga", 0.1674, 0.7297, 0.3341], ["N", 0.1809, 0.6797, 0.1853], ["Ga", 0.5266, 0.0643, 0.6946], ["N", 0.4413, 0.4069, 0.989], ["O", 0.1937, 0.6447, 0.4624], ["Ga", 0.6066, 0.2159, 0.4905], ["N", 0.6712, 0.3321, 0.3903], ["N", 0.1558, 0.4125, 0.264], ["O", 0.6025, 0.4679, 0.7014], ["Ga", 0.8307, 0.3515, 0.4174], ["Ga", 0.3395, 0.1557, 0.5498], ["Ga", 0.4967, 0.3491, 0.6975], ["Ga", 0.8456, 0.4328, 0.8557], ["N", 0.5827, 0.7714, 0.4464], ["O", 0.9181, 0.9212, 0.1202], ["O", 0.6939, 0.5572, 0.5206], ["Ga", 0.4148, 0.2603, 0.924], ["O", 0.7696, 0.8245, 0.9396], ["Ga", 0.7869, 0.9777, 0.1935], ["Ga", 0.0372, 0.3963, 0.3627], ["O", 0.5486, 0.9773, 0.566], ["O", 0.919, 0.7056, 0.5497], ["La", 0.25, 0.0779, 0.0538], ["La", 0.3505, 0.8297, 0.8728], ["N", 0.6129, 0.3231, 0.1408], ["O", 0.314, 0.8079, 0.3218], ["Ga", 0.2353, 0.3116, 0.7283], ["Ga", 0.3792, 0.177, 0.2931], ["O", 0.6416, 0.6566, 0.0398], ["O", 0.2096, 0.6554, 0.6992], ["O", 0.1002, 0.3853, 0.7778], ["O", 0.7147, 0.4635, 0.9411], ["O", 0.5555, 0.7975, 0.1931], ["Ga", 0.3474, 0.5375, 0.9758], ["O", 0.2857, 0.2128, 0.8491], ["Ga", 0.9176, 0.8111, 0.996], ["O", 0.164, 0.0047, 0.8786], ["Ga", 0.6318, 0.8194, 0.0444], ["O", 0.7551, 0.1723, 0.5389], ["O", 0.1945, 0.8958, 0.7017], ["Ga", 0.6112, 0.0838, 0.9677], ["O", 0.9764, 0.0596, 0.5222], ["O", 0.3869, 0.4908, 0.2275], ["O", 0.1361, 0.272, 0.0215], ["La", 0.4739, 0.9395, 0.3574], ["N", 0.4496, 0.686, 0.6479], ["Ga", 0.3488, 0.5749, 0.7088], ["O", 0.3437, 0.0364, 0.2407], ["N", 0.8109, 0.3246, 0.7468], ["Ga", 0.5343, 0.6317, 0.1578], ["N", 0.2034, 0.1762, 0.6365], ["Ga", 0.4566, 0.3736, 0.1456], ["O", 0.4615, 0.1244, 0.0006], ["O", 0.3133, 0.0092, 0.4849], ["O", 0.3984, 0.6629, 0.0765], ["O", 0.5317, 0.155, 0.3499], ["O", 0.1296, 0.1419, 0.2196], ["Ga", 0.5493, 0.6378, 0.5381], ["Ga", 0.7539, 0.4582, 0.641], ["Ga", 0.6295, 0.334, 0.9775], ["Ga", 0.7653, 0.1776, 0.8044], ["O", 0.9672, 0.2576, 0.4102], ["Ga", 0.2407, 0.0618, 0.752], ["N", 0.8013, 0.8239, 0.2965], ["N", 0.6959, 0.7832, 0.7029], ["La", 0.3009, 0.4483, 0.4362], ["O", 0.3934, 0.0021, 0.7566], ["O", 0.9444, 0.8564, 0.7302], ["La", 0.0564, 0.5627, 0.6171], ["Ga", 0.6834, 0.8908, 0.8183], ["Ga", 0.8965, 0.9833, 0.6429], ["O", 0.8406, 0.5708, 0.7439], ["N", 0.3463, 0.4167, 0.6753], ["Ga", 0.6649, 0.7367, 0.3171], ["N", 0.0586, 0.7746, 0.9309], ["O", 0.8802, 0.4198, 0.5521]]}, "run_times": ["r²SCAN and HSE06 on the channel's crystal in our DFT code (4 atoms): 11 s on 16 vCPUs (Intel Xeon).", "melt, quench and vibrations of the glass with PET-MAD, 6 runs (115 atoms): 2,557 to 3,181 s each on 4 vCPUs (AMD EPYC).", "r²SCAN relaxation of the glass in our DFT code, 6 runs (115 atoms): 214 to 681 s each on 16 vCPUs (Intel Xeon).", "levels of the glass in our DFT code, once with HSE06 and twice with dielectric-dependent PBE0, 6 runs (115 atoms): 589 to 1,550 s each on 16 vCPUs (Intel Xeon).", "melt and quench of the insulator on the channel with PET-MAD, 10 runs (303 atoms): 1,294 to 3,641 s each on 16 vCPUs (AMD EPYC).", "r²SCAN relaxation of the stack in our DFT code, 10 runs (393 atoms): 434 to 1,323 s each on 16 vCPUs (Intel Xeon)."]}